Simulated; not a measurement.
{"formula": "Ce3Al4Si6", "space_group": "P-3m1", "property": "magnetic ground state among collinear orders", "method": {"name": "r²SCAN", "program": "dft", "known_error": "On compounds of Ce, Yb and the actinides in our tests, it told rightly whether a magnet has a net moment or is an antiferromagnet in 29 of 41, and gave moments to 30 of 43 that have no magnetic order."}, "notes": ["The moments are spins alone, and a site's is that within a sphere whose radius is about 0.4 of its atom's shortest bond.", "A label such as Ce1 counts that element's sites, in the structure's order.", "The polarisation is averaged over about 0.1 eV.", "r²SCAN leaves the 4f electron of trivalent Ce at the Fermi level, which can make an insulator a metal. A partly filled 4f shell has several states in r²SCAN, and a calculation can end in one that is up to 0.1 eV per atom above the lowest.", "r²SCAN can give a metal moments that are too large, or that the real one lacks, and can choose the wrong order.", "The moment on Ce is the spin alone, without the orbital moment, which opposes the spin and is usually larger."], "caution": "Some of these results are doubtful; see the notes after them.", "structure": {"cell": {"a": 4.167, "c": 18.148}, "sites": [["Ce", "1a", 0, 0, 0], ["Ce", "2c", 0, 0, 0.3888], ["Al", "2d", "1/3", "2/3", 0.1413], ["Al", "2d", "1/3", "2/3", 0.7557], ["Si", "2d", "1/3", "2/3", 0.2813], ["Si", "2d", "1/3", "2/3", 0.5038], ["Si", "2d", "1/3", "2/3", 0.8964]], "relaxed_in": "r²SCAN", "starting_structure": "a calculated one from the Materials Project"}, "values": {"magnetic_order": "ferromagnetic", "kind_of_order_is_decided_in_this_method": false, "net_moment_μB_per_formula_unit": 3.08, "magnetisation_T": 0.13, "site_moments_μB": {"Ce1": 0.98, "Ce2": 0.9}, "spin_polarisation_at_fermi_level_percent": 21, "list_of_orders_from_another_structure_or_filling": [{"order": "spins opposed in none of the Ce2–Ce2 pairs at 4.00 Å, 2/3 of the Ce1–Ce1 pairs at 4.15 Å and none of the Ce1–Ce2 pairs at 7.04 Å", "energy_meV_per_magnetic_atom": -65}, {"order": "spins opposed in none of the Ce2–Ce2 pairs at 4.00 Å, 2/3 of the Ce1–Ce1 pairs at 4.15 Å and all of the Ce1–Ce2 pairs at 7.04 Å", "energy_meV_per_magnetic_atom": -65}, {"order": "spins opposed in all of the Ce2–Ce2 pairs at 4.00 Å, 2/3 of the Ce1–Ce1 pairs at 4.15 Å and all of the Ce1–Ce2 pairs at 7.04 Å", "energy_meV_per_magnetic_atom": -61}, {"order": "parallel spins", "energy_meV_per_magnetic_atom": 0}]}, "ground_state": {"method": "r²SCAN", "program": "dft", "energy_above_hull_meV_per_atom": 0}, "notes_on_the_results": {"notes": ["By their coarse meshes of k-points, the list's energies can be several meV off.", "The magnetic order is undecided, since the lowest states are too close to rank with confidence. One of them has a net moment of 0.9 μB per formula unit, and the values are for another.", "This is the lowest state found from ten collinear starts. The list's distances and energies, per Ce, are from rougher runs with fewer k-points, on the structure to which parallel spins first relaxed. With the two compared states relaxed and with the full k-points, the best other state (spins opposed in none of the Ce2–Ce2 pairs at 4.00 Å, none of Ce1–Ce1 at 4.15 Å and all of Ce1–Ce2 at 7.04 Å) lies 1.0 meV per Ce higher. The list leaves out further states, from −61 up.", "Parallel spins gain 71 meV per Ce by a distortion that changes the crystal's symmetry, to which an opposed order led, and the comparison allows for that. Much of that gain may come from another filling of the f orbitals, and not from the atoms' moves.", "A distortion to a lower symmetry shifts atoms by up to 0.01 Å, which is averaged out in the structure that is given.", "The list is from before parallel spins gained 71 meV per Ce, so its differences hold much of that gain, and aren't couplings of the spins."]}}